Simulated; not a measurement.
{"title": "CCl₄ breaking its C–Cl bond, on bare InP(110)", "sort": "an etchant's dissociation", "process": "chemical etching, by neutral molecules or atoms in a vacuum, with no ions, light or solvent", "equation": "the surface + CCl₄(g) → CCl₃ (near the surface, with no covalent bond to it) + Cl (on 1 In)", "notation": "A star marks an atom that is bound to the rest of the solid, a dot a dangling bond, and (g) one molecule or atom in the gas.", "surface": "bare InP(110).", "molecules": ["CCl₄, carbon tetrachloride"], "series": [{"series": "A molecule breaks one of its bonds on a bare surface (the surface: bare InP(110))", "what_changes": "the etchant", "here": "CCl₄"}, {"series": "A molecule breaks one of its bonds on a bare surface (the etchant: CCl₄)", "what_changes": "the surface and its site", "here": "bare InP(110)"}], "method": {"slab": "The slab was cut from the bulk crystal, with 5 atomic layers and a bare, relaxed back. The lowest 2 are held. For this record DFT relaxed all but the 24 held atoms of the slab's 60 (In₃₀P₃₀), in a periodic cell of 12.49 by 11.77 Å at 90° (1.47 nm²) that is 27.5 Å high.", "dft": "Plane-wave PAW DFT, with a cutoff of 510 eV (around which the plane waves fade out), a 2×2 mesh of k-points shifted from Γ by 0.5 and 0.5 of a step, Gaussian smearing of 0.01 eV and a dipole correction. Each gas is one molecule in a box, at the same cutoff. Structures were converged on r²SCAN+rVV10's own forces, to 0.03 eV/Å unless a doubt says otherwise, by our optimiser, in which a learned potential only chooses the next point. Each energy is then a single point with a search for lower electronic states, magnetic ones included. The values in HSE06-D3(BJ), rev-vdW-DF2 and RPBE are such single points on r²SCAN+rVV10's structures, and not those methods' own minima or saddles. RPBE has no dispersion term, so can put a state that dispersion binds, as it does a large adsorbed molecule, far too high.", "search": "Paths were searched with the potential PET-MAD (PET-MAD-S 1.6, learned from r²SCAN without spin), with D3(BJ) added. From 4 choices of reacting atoms it relaxed 110 poses with the bonds half made, tried to climb from 16 of them to saddles, and drove the bonds from 10 other starts, and found 21 paths, repeats included. The choices were of these sorts: with only Cl drawn to In; with Cl drawn to In and C to P; with Cl drawn to In and C to In. 8 of the lowest paths were then tried in DFT. The record gives one that runs downhill from the gas if there is one, and otherwise the lowest, preferring those without side reactions. Each saddle has a negative curvature in DFT, and was followed down on both sides. A lower path, or another reaction altogether, may exist. Any barrier between the gas and the path's start wasn't searched for in DFT. Beside those counts, a second search from 38 new starts, with another learned potential, offered DFT two further paths. The lowest product was sought from poses of the whole gas, and then by 655 relaxations in another learned potential, with the fragments set down at random sites or as in like cases' products. DFT relaxed 2 of the forms that those searches gave. The times that are listed leave out those searches' runs on the potentials.", "zero_point_terms": "They are harmonic, from the vibrations of 9 atoms at and around the reacting bonds, with all the others held.", "warnings": "The optimiser's points go through the program's interface for dynamics, which can warn of a trajectory's energy whenever the search jumps to an unrelated structure. A real change of electronic state at a given structure shows against its single point, and is then listed as a doubt."}, "known_errors": ["This sort of step hasn't been checked against measurements. Where 17 saddles from the same search were set against experiments, mostly for small molecules on silicon and metals, r²SCAN+rVV10's energy from the gas was off by 0.38 eV on average (70% of their mean size), and too low in 16.", "In a random 44 steps with a whole barrier, a harder search from another seed moved that by a mean 0.04 eV (3%), and lowered no highest saddle by over 0.05 eV, but in two it found only a barrier 0.3 or 0.5 eV (5 or 48%) higher. Of eight with a partial or stray path, it lowered one by 1.05 eV (75% of those barriers' mean). Of 11 with no barrier, it gave a saddle in one. ", "Energies are electronic ones, extrapolated to no smearing, with no zero-point, thermal or entropy terms and no spin–orbit coupling. They hold for this slab and coverage, and the slab's size wasn't varied for this case.", "The usual search tries only some starts, at nearby pairs of sites, so for a dissociation it can miss a much easier route, such as an attack from another side or by a farther atom."], "reacting_bonds": {"mechanism_searched": "One C–Cl bond parts. The halves were drawn towards open atoms of the surface, but are free to end anywhere, or to part further.", "site_and_mechanism": "with only Cl drawn to In", "bonds_to_break": ["Cl62–C61"], "pairs_that_the_search_drew_together": ["In49–Cl62"]}, "outcome": "One saddle was found on the path. The lowest product found with no other bond of the gas parted is CCl₃ (on 1 P) + Cl (on 1 In).", "values": [{"quantity": "barrier", "definition": "The energy of the saddle less that of the path's start.", "eV": {"r²SCAN+rVV10": 0.53, "HSE06-D3(BJ)": 0.84, "rev-vdW-DF2": 0.51, "RPBE": 0.59}, "agreement": "The slab's 3 methods with dispersion span 0.33 eV, or 62% of r²SCAN+rVV10's value.", "zero_point_term_to_add_eV": {"r²SCAN+rVV10": -0.03}}, {"quantity": "saddle's energy from the gas", "definition": "The energy of the saddle less that of the reactants apart. It's negative where the saddle lies below the gas's level.", "eV": {"r²SCAN+rVV10": 0.05, "HSE06-D3(BJ)": 0.26, "rev-vdW-DF2": 0.1, "RPBE": 0.92}, "agreement": "The slab's 3 methods with dispersion agree on the sign, and span 0.21 eV. RPBE, without dispersion, has the same sign as r²SCAN+rVV10.", "zero_point_term_to_add_eV": {"r²SCAN+rVV10": -0.01}}, {"quantity": "reverse barrier", "definition": "The energy of the saddle less that of the path's end.", "eV": {"r²SCAN+rVV10": 0.12, "HSE06-D3(BJ)": 0.16, "rev-vdW-DF2": 0.01, "RPBE": 0.12}, "agreement": "The slab's 3 methods with dispersion span 0.15 eV, or 125% of r²SCAN+rVV10's value.", "zero_point_term_to_add_eV": {"r²SCAN+rVV10": 0.0}}, {"quantity": "largest rise", "definition": "Each method's own largest rise from one state to a later one, between the reactants and the products, among the states that it calculated. In r²SCAN+rVV10 it's from the path's start to the saddle.", "eV": {"r²SCAN+rVV10": 0.53, "HSE06-D3(BJ)": 0.84, "rev-vdW-DF2": 0.51, "RPBE": 0.92}, "agreement": "The slab's 3 methods with dispersion span 0.33 eV, or 62% of r²SCAN+rVV10's value.", "zero_point_term_to_add_eV": {"r²SCAN+rVV10": -0.03}}, {"quantity": "adsorption energy", "definition": "The energy of the path's start less that of the reactants apart. It's negative where the gas binds, before it reacts. Only places near the reacting sites were searched.", "eV": {"r²SCAN+rVV10": -0.49, "HSE06-D3(BJ)": -0.58, "rev-vdW-DF2": -0.4, "RPBE": 0.33}, "agreement": "The slab's 3 methods with dispersion agree on the sign, and span 0.18 eV, or 37% of r²SCAN+rVV10's value. RPBE, without dispersion, has the opposite sign to r²SCAN+rVV10.", "zero_point_term_to_add_eV": {"r²SCAN+rVV10": 0.01}}, {"quantity": "reaction energy", "definition": "The energy of the path's end less that of the reactants apart. It's negative where the step releases energy. The product is the minimum in which this path ends, and may not be the lowest.", "eV": {"r²SCAN+rVV10": -0.07, "HSE06-D3(BJ)": 0.1, "rev-vdW-DF2": 0.09, "RPBE": 0.8}, "agreement": "The slab's 3 methods with dispersion disagree on the sign, and span 0.17 eV. RPBE, without dispersion, has the opposite sign to r²SCAN+rVV10.", "zero_point_term_to_add_eV": {"r²SCAN+rVV10": -0.02}}, {"quantity": "reaction energy to the lowest product found", "definition": "The energy of the same bond's splitting, to the lowest product of a separate search over sites and conformers, which a learned potential proposed and DFT relaxed. No path to that product was calculated. This case's series take this value. In it C61 is bonded to Cl65, Cl63, Cl64 and P55; Cl62 is bonded to In49.", "eV": {"r²SCAN+rVV10": -2.35, "HSE06-D3(BJ)": -2.51, "rev-vdW-DF2": -2.13, "RPBE": -1.06}, "agreement": "The slab's 3 methods with dispersion agree on the sign, and span 0.38 eV, or 16% of r²SCAN+rVV10's value. RPBE, without dispersion, has the same sign as r²SCAN+rVV10."}], "rate_constants": {"about": "log₁₀ of rates in s⁻¹ over one saddle at one site, by harmonic transition-state theory. Each takes its method's energies, and r²SCAN+rVV10's quantum vibrations of the atoms that the zero-point terms cover, with those under 50 cm⁻¹ raised to that. The spread is that of the methods with dispersion. It isn't the whole error, since tunnelling, other paths, anharmonic motion and the other atoms' entropy are left out. None is given where a barrier is too low for the theory, or from a molecule that the method binds by under 3kT. They haven't been checked against measurements, and aren't rates of growth or etching.", "tables": [{"of": "From the gas over the saddle. It's for a free site and an ideal gas at 1 Torr, and holds while adsorbed molecules mostly desorb again. None is given where they would mostly fill the site.", "rates": [{"celsius": 25, "log10_per_second": {"r²SCAN+rVV10": 0.7, "HSE06-D3(BJ)": -2.9, "rev-vdW-DF2": -0.3, "RPBE": -14.1}, "spread_in_decades": 3.6}, {"celsius": 250, "log10_per_second": {"r²SCAN+rVV10": 1.5, "HSE06-D3(BJ)": -0.6, "rev-vdW-DF2": 0.9, "RPBE": -7.0}, "spread_in_decades": 2.1}, {"celsius": 600, "log10_per_second": {"r²SCAN+rVV10": 2.1, "HSE06-D3(BJ)": 0.9, "rev-vdW-DF2": 1.8, "RPBE": -3.0}, "spread_in_decades": 1.2}]}, {"of": "From the path's start over the saddle. The molecule can desorb instead, so this doesn't rank gases by how readily they react.", "rates": [{"celsius": 25, "log10_per_second": {"r²SCAN+rVV10": 4.2, "HSE06-D3(BJ)": -1.0, "rev-vdW-DF2": 4.6, "RPBE": null}, "spread_in_decades": 5.6}, {"celsius": 250, "log10_per_second": {"r²SCAN+rVV10": 8.1, "HSE06-D3(BJ)": 5.1, "rev-vdW-DF2": 8.3, "RPBE": null}, "spread_in_decades": 3.2}, {"celsius": 600, "log10_per_second": {"r²SCAN+rVV10": 10.1, "HSE06-D3(BJ)": 8.3, "rev-vdW-DF2": 10.3, "RPBE": null}, "spread_in_decades": 2.0}]}, {"of": "Backwards from the path's end over the saddle.", "rates": [{"celsius": 25, "log10_per_second": {"r²SCAN+rVV10": 9.7, "HSE06-D3(BJ)": 8.9, "rev-vdW-DF2": null, "RPBE": 9.6}}, {"celsius": 250, "log10_per_second": {"r²SCAN+rVV10": 10.5, "HSE06-D3(BJ)": 10.1, "rev-vdW-DF2": null, "RPBE": 10.5}}, {"celsius": 600, "log10_per_second": {"r²SCAN+rVV10": 10.9, "HSE06-D3(BJ)": 10.7, "rev-vdW-DF2": null, "RPBE": 10.9}}]}]}, "states": {"about": "All of these are r²SCAN+rVV10's, unless a key names another method. An atom's number is its place in the cell, and a bonded neighbour is any atom within about 1.3 times the sum of the covalent radii, which at a saddle can be a mere contact. Energies count from the surface before the step, with any arriving gas far away. An imaginary wavenumber is from DFT's curvature along a direction that the optimiser's model gave, so its size is a lower limit. Atoms' moments are Hirshfeld's. A slab's gap and edges are those of the whole thin slab at its k-points, surface states and underside included, so they aren't the material's own. Those points omit Γ, so they can overstate even the slab's gap, and serve only to compare states. Where a molecule has no bound empty level, its LUMO is a state of its box. The dipole is the whole cell's, and is positive where its positive end is on top.", "in_order": [{"state": "the surface before the step", "is": "a minimum", "bonded_neighbours_Å": {"In49": "P59 2.51, P55 2.51, P43 2.52"}, "bader_charges_e": {"In49": 0.87}, "gap_eV": {"r²SCAN+rVV10": 1.87, "HSE06-D3(BJ)": 2.25}, "band_edges_from_the_vacuum_eV": {"r²SCAN+rVV10": {"highest_filled": -5.66, "lowest_empty": -3.79}, "HSE06-D3(BJ)": {"highest_filled": -5.86, "lowest_empty": -3.61}}, "dipole_e_Å": 0.0}, {"state": "the arriving gas", "is": "a molecule of CCl₄", "lengths_Å": {"Cl62–C61": 1.77}, "bonded_neighbours_Å": {"C61": "Cl63 1.77, Cl64 1.77, Cl62 1.77, Cl65 1.77", "Cl62": "C61 1.77"}, "bader_charges_e": {"C61": 0.54, "Cl62": -0.13}, "homo_lumo_gap_eV": {"r²SCAN+rVV10": 5.31, "HSE06-D3(BJ)": 6.55}}, {"state": "the path's start", "is": "a minimum", "energy_eV": -0.49, "lengths_Å": {"Cl62–C61": 1.8, "In49–Cl62": 3.07}, "bonded_neighbours_Å": {"In49": "P59 2.51, P55 2.52, P43 2.53", "C61": "Cl64 1.76, Cl65 1.76, Cl63 1.78, Cl62 1.80", "Cl62": "C61 1.80"}, "bader_charges_e": {"In49": 0.91, "C61": 0.53, "Cl62": -0.17, "sum over the atoms from the gas": -0.02}, "gap_eV": {"r²SCAN+rVV10": 1.87, "HSE06-D3(BJ)": 2.25}, "dipole_e_Å": 0.27}, {"state": "the saddle", "is": "a saddle", "energy_eV": 0.05, "lengths_Å": {"Cl62–C61": 2.51, "In49–Cl62": 2.54}, "imaginary_wavenumber_per_cm": 190, "bonded_neighbours_Å": {"In49": "Cl62 2.54, P59 2.54, P43 2.55, P55 2.56", "C61": "Cl64 1.69, Cl65 1.70, Cl63 1.70", "Cl62": "In49 2.54"}, "bader_charges_e": {"In49": 1.04, "C61": 0.47, "Cl62": -0.52, "sum over the atoms from the gas": -0.24}, "moments_muB": {"cell": 0.0, "C61": -0.22, "P60": 0.15}, "gap_eV": {"r²SCAN+rVV10": 0.1, "HSE06-D3(BJ)": 0.3}, "dipole_e_Å": 0.4}, {"state": "the path's end", "is": "a minimum", "energy_eV": -0.07, "lengths_Å": {"Cl62–C61": 3.38, "In49–Cl62": 2.44}, "bonded_neighbours_Å": {"In49": "Cl62 2.44, P59 2.55, P55 2.56, P43 2.57", "C61": "Cl64 1.68, Cl65 1.68, Cl63 1.69", "Cl62": "In49 2.44"}, "bader_charges_e": {"In49": 1.09, "C61": 0.43, "Cl62": -0.67, "sum over the atoms from the gas": -0.47}, "moments_muB": {"cell": 0.0, "C61": -0.42, "P60": 0.36, "Cl64": -0.11, "Cl65": -0.11}, "gap_eV": {"r²SCAN+rVV10": 0.21, "HSE06-D3(BJ)": 0.49}, "dipole_e_Å": 0.18}]}, "structures": {"about": "Positions in Å of the reacting groups and the atoms that hold them, with the vacuum along +z. The minima and saddles are r²SCAN+rVV10's. The slab is periodic in its plane, so two bonded atoms may be printed a cell apart.", "the path's start": "P43 4.15 -1.47 12.49; In49 4.14 0.41 14.18; P55 6.24 1.66 14.79; P59 2.08 1.73 14.75; C61 2.51 -1.26 17.60; Cl62 3.86 -1.63 16.46; Cl63 0.94 -1.48 16.80; Cl64 2.68 0.39 18.18; Cl65 2.62 -2.40 18.94", "the saddle": "P43 4.16 -1.44 12.47; In49 4.10 0.23 14.39; P55 6.20 1.62 14.81; P59 2.07 1.71 14.77; C61 1.75 -1.44 17.58; Cl62 3.88 -1.47 16.26; Cl63 0.55 -1.91 16.48; Cl64 1.76 0.17 18.08; Cl65 2.19 -2.62 18.71", "the path's end": "P43 4.17 -1.43 12.47; In49 4.14 0.17 14.49; P55 6.21 1.63 14.81; P59 2.09 1.67 14.78; C61 0.99 -1.54 17.82; Cl62 3.96 -1.55 16.21; Cl63 0.16 -2.16 16.48; Cl64 1.27 0.10 17.94; Cl65 1.78 -2.62 18.83"}, "run_times": ["search for the step's paths with the learned potential PET-MAD and D3(BJ) (65 atoms): 410 s on 16 vCPUs (Intel Xeon).", "starts for a second search with the learned potential PET-MAD and D3(BJ) (65 atoms): 125 s on 8 vCPUs (Intel Xeon).", "searches for saddles and their ends with a learned potential, and not DFT (65 atoms): 109 s on one shared H100.", "single points on a second search's paths with the learned potential PET-MAD and D3(BJ) (65 atoms): 27 s on 4 vCPUs (Intel Xeon).", "r²SCAN+rVV10 relaxation, with the learned potential PET-MAD choosing the steps, 6 runs (60 to 65 atoms): 56 to 177 s each on 16 vCPUs (AMD EPYC, AMD EPYC 9755, Intel Xeon, Intel Xeon 6975P-C).", "r²SCAN+rVV10 single point, with a search for lower electronic states, 12 runs (60 to 65 atoms): 88 to 1,014 s each on 16 vCPUs (AMD EPYC, AMD EPYC 9755, Intel Xeon, Intel Xeon 6975P-C).", "r²SCAN+rVV10 relaxation of a molecule in the DFT code, with the learned potential PET-MAD choosing the steps (5 atoms): 13 s on 8 vCPUs (AMD EPYC).", "r²SCAN+rVV10 single point of a molecule in the DFT code, with a search for lower electronic states (5 atoms): 16 s on 8 vCPUs (AMD EPYC).", "r²SCAN+rVV10 search for saddles and their ends in the DFT code, with the learned potential PET-MAD choosing the steps, 2 runs (65 atoms): 2,254 to 16,299 s each on 16 vCPUs (AMD EPYC, Intel Xeon).", "rev-vdW-DF2 single point, with a search for lower electronic states, 2 runs (60 to 65 atoms): 109 to 125 s each on 16 vCPUs (AMD EPYC 9755, Intel Xeon).", "RPBE single point, with a search for lower electronic states, 2 runs (60 to 65 atoms): 108 to 134 s each on 16 vCPUs (AMD EPYC 9755, Intel Xeon).", "HSE06-D3(BJ) single point, with a search for lower electronic states, 2 runs (60 to 65 atoms): 19 to 20 s each on one H100.", "ωB97M-V single point, with a search for lower electronic states (65 atoms): 60 s on one H100.", "rev-vdW-DF2 single point of a molecule in the DFT code, with a search for lower electronic states (5 atoms): 15 s on 8 vCPUs (AMD EPYC).", "RPBE single point of a molecule in the DFT code, with a search for lower electronic states (5 atoms): 16 s on 8 vCPUs (Intel Xeon).", "HSE06-D3(BJ) single point of a molecule in the DFT code, with a search for lower electronic states (5 atoms): 32 s on 8 vCPUs (Intel Xeon).", "rev-vdW-DF2 single points on 3 structures in the DFT code, with a search for lower electronic states (65 atoms): 1,581 s on 16 vCPUs (Intel Xeon).", "RPBE single points on 3 structures in the DFT code, with a search for lower electronic states (65 atoms): 370 s on 16 vCPUs (AMD EPYC).", "HSE06-D3(BJ) single points on 3 structures in the DFT code, with a search for lower electronic states (65 atoms): 82 s on one H100.", "r²SCAN+rVV10 force constants by finite differences in the DFT code, 4 runs (60 to 65 atoms): 585 to 7,811 s each on 16 vCPUs (AMD EPYC, Intel Xeon).", "r²SCAN+rVV10 force constants by finite differences in the DFT code (5 atoms): 65 s on 8 vCPUs (AMD EPYC)."]}